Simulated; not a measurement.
{"film": "amorphous LaAlO₃", "guest": "Sn", "charge": "+2", "method": "Plane-wave PAW DFT in our DFT code, at Γ, in fixed periodic cells with one added atom of the guest. Many starts were proposed by a learned potential, and r²SCAN found every structure here, with a cutoff of 330 eV, coarse grids and a held total spin. Energies are single points at those structures, with a free spin and the program's search for lower electronic states, in r²SCAN, r²SCAN+rVV10 and PBEsol at 570 eV, and in HSE06 and DD-PBE0 at 510 eV. (The cutoffs are smooth, and the program's warnings quote their upper ends, 10% higher.) Another method may prefer another site, spin or path than r²SCAN's. DD-PBE0 is PBE0 with 1/ε∞ of exact exchange, here 0.29. A full shell with a wide gap was tested for a magnetic state only in r²SCAN. There is no spin–orbit coupling, and no thermal or zero-point term. A cell's highest filled and lowest empty Kohn–Sham levels are given where they lie at the guest, shifted for its images, which can put them outside the gap.", "cells": "The film is modelled by 6 periodic cells, with no surface, which were chosen from 8 for a low energy and a wide gap. First the learned potential PET-MAD-S 1.6 quenched them from the melt at a median rate of about 60 K/ps, with springs to keep hot anions from pairing. r²SCAN, in an earlier build of our DFT code, then aged each by keeping whichever of over 100 local disturbances lowered it, and r²SCAN+rVV10 relaxed it to zero stress. This record uses 2 of them.", "check_against_measurements": "This film and charge haven't been checked. In the method's main check, which it missed, singly charged ions' barriers in SiO₂ and As₂Se₃ were about a quarter too low. Six looser comparisons were from 56% too low to 31% too high, and four disputed or doubtful measurements were missed by factors of 2 to 9.", "known_errors": "Cells' barriers scatter by a median 21% of their mean. A missed chain leaves a barrier too high, and a missed site too low. Searched twice as hard from another seed, 11 barriers under 2.8 eV moved by a mean of 7% (37% at worst). Higher ones are usually too high: 11 moved by a mean of 12% (39% at worst), mostly downwards. The RPA, at r²SCAN's structures, differed from 113 full shells' barriers by a mean of 4%, and VASP's r²SCAN from 14 barriers by 1%. In cells four times as large, 9 barriers at charge +1 moved by a mean of 1.4%, and 3 other saddles weren't found again. Real films have rarer and deeper traps, and other defects, than a few small cells do.", "film_alone": {"atoms_in_a_cell": {"Al": 21, "La": 21, "O": 63}, "density_g_per_cm3": 4.99, "r²SCAN_permittivity_at_Γ_as_a_median_of_three_cells": {"static": 16.14, "optical": 3.48}, "gap_at_Γ_eV": {"r²SCAN": 4.15, "r²SCAN+rVV10": 4.06, "PBEsol": 3.61, "HSE06": 5.2, "DD-PBE0": 6.3}}, "definitions": "A cell's barrier is the highest top on the lowest chain of hops found that takes the guest from its lowest site to a site at least 10 Å away, and counts from the lowest site. The search, in r²SCAN, pulled the guest from the low sites in many directions, ran elastic bands between some of them, converged the saddles that mattered, and relaxed to both sides of each. The other methods were run only at the first site and r²SCAN's one or two highest tops, so they can miss their own highest. It's that atom's own barrier, with no field and no other defect. The charge is the whole cell's, and the barrier has no correction for its images. The film's strain energy is that of its atoms as they stand, with the guest taken away, over the untouched film. Its lasting change compares the last site with the first, each emptied and relaxed. Two of the film's atoms count as bonded up to 0.33 Å over their covalent radii's sum, unless both are Si, Ge, B or P and they share two or more N, O or C neighbours. A bond is listed as broken or made only if their distance also changes by over 0.5 Å, and a metal's contacts with metals, Si or Ge aren't listed.", "this_charge's_mean_energy_over_the_stablest_at_mid-gap_eV": {"r²SCAN": 0.0, "HSE06": 0.0}, "mean_barrier_eV": {"r²SCAN": 3.19, "r²SCAN+rVV10": 3.2, "PBEsol": 2.66, "HSE06": 3.08, "DD-PBE0": 3.14}, "methods_spread_percent_of_r²SCAN's": 17, "methods_agree_on_the_cells'_order": true, "rates": {"about": "log₁₀ of the rate a second of such a move, from each method's mean barrier, with an assumed prefactor of 10¹³ a second, no field, and the film and the charge unchanged. An error of 0.2 eV is 1.5 powers of ten at 400 °C.", "100 °C": {"r²SCAN": -30.1, "r²SCAN+rVV10": -30.2, "PBEsol": -22.9, "HSE06": -28.6, "DD-PBE0": -29.4, "r²SCAN's_slowest_and_fastest_cells": [-34.3, -25.9]}, "400 °C": {"r²SCAN": -10.9, "r²SCAN+rVV10": -11.0, "PBEsol": -6.9, "HSE06": -10.1, "DD-PBE0": -10.5, "r²SCAN's_slowest_and_fastest_cells": [-13.2, -8.5]}}, "by_cell": {"cell 1": {"search": "15 paths that a learned potential proposed, 427 pulls and 20 bands met 231 sites and 63 converged saddles, in 23,151 force calls, of which the last 4,999 gained little or nothing. It had gone on from a lower site that was found after it first ended.", "barrier_eV": {"r²SCAN": 3.5, "r²SCAN+rVV10": 3.53, "PBEsol": 3.02, "HSE06": 3.46, "DD-PBE0": 3.52}, "r²SCAN": {"lowest_site": {"film's_bonds_changed": {"broken": {"Al–O": 1, "La–O": 7}, "made": {"La–O": 12}}, "neighbours_Å": "O 2.11, O 2.14, O 2.32, O 2.52", "guest's_Bader_charge_e": 1.38, "cell's_moment_μB": 0, "highest_filled_level": {"over_the_film's_valence_edge_eV": 0.53, "share_on_the_guest": 0.37}, "film's_strain_energy_eV": 3.48, "atoms_within_3.6_Å_of_the_guest_xyz": "O -0.35 -1.69 -1.22; O 0.21 -0.83 1.96; O -2.32 0.06 -0.05; O -0.67 2.15 1.14; O -0.71 1.22 -2.27; Al 1.90 -1.34 2.09; La 1.53 2.51 1.62; O 2.41 -2.24 0.71; O 1.34 2.89 -1.30; La -1.98 2.75 -0.63; Al 0.79 1.97 -2.73; La -2.27 -0.57 -2.58; Al -1.23 -3.16 -0.84; O 2.91 0.10 1.97"}, "highest_top": {"distance_from_the_lowest_site_Å": 5.7, "film's_bonds_changed_since_then": {"broken": {"Al–O": 2, "La–O": 18}, "made": {"Al–O": 2, "La–O": 9}}, "neighbours_Å": "O 2.11, O 2.16, O 2.21, O 2.26, La 2.93", "guest's_Bader_charge_e": 1.38, "cell's_moment_μB": 0, "highest_filled_level": {"over_the_film's_valence_edge_eV": 0.59, "share_on_the_guest": 0.34}, "film's_strain_energy_eV": 6.41, "atoms_within_3.6_Å_of_the_guest_xyz": "O -0.43 -0.29 -2.05; O 1.13 1.78 -0.47; O 2.11 -0.61 0.28; O -0.46 -2.16 0.50; Al 2.74 1.03 -0.09; La -1.20 1.88 1.90; O 0.84 1.14 2.77; Al -1.24 -1.98 2.16; La 1.55 -2.17 -1.82; Al -2.19 0.04 -2.41; O -2.61 1.45 -1.39; O -1.86 -0.40 2.69"}, "hops": [{"top_eV": 2.76, "neighbours_at_the_top_Å": "O 2.14, O 2.15, O 2.20", "next_site_eV": 1.02, "neighbours_there_Å": "O 2.09, O 2.14, O 2.16", "guest_moves_Å": 3.3, "film's_largest_move_Å": 2.9, "lesser_sites_passed": 4}, {"top_eV": 3.03, "neighbours_at_the_top_Å": "O 2.01, O 2.08, O 2.20, La 3.15", "next_site_eV": 2.22, "neighbours_there_Å": "O 2.06, O 2.13, O 2.18, O 2.22, La 3.29", "guest_moves_Å": 2.1, "film's_largest_move_Å": 1.7, "lesser_sites_passed": 3}, {"top_eV": 3.09, "neighbours_at_the_top_Å": "O 2.01, O 2.03, O 2.03, La 2.89", "next_site_eV": 2.76, "neighbours_there_Å": "O 2.00, O 2.04, O 2.06, La 2.96, La 3.24", "guest_moves_Å": 1.3, "film's_largest_move_Å": 2.0, "lesser_sites_passed": 2}, {"top_eV": 3.5, "neighbours_at_the_top_Å": "O 2.11, O 2.16, O 2.21, O 2.26, La 2.93", "next_site_eV": 1.87, "neighbours_there_Å": "O 2.03, O 2.09, O 2.15", "guest_moves_Å": 2.3, "film's_largest_move_Å": 1.9, "lesser_sites_passed": 2}, {"top_eV": 2.45, "neighbours_at_the_top_Å": "O 2.11, O 2.20, O 2.60, La 3.22", "next_site_eV": 2.08, "neighbours_there_Å": "O 2.12, O 2.30, O 2.34, La 3.24", "guest_moves_Å": 2.0, "film's_largest_move_Å": 0.9, "lesser_sites_passed": 3}, {"top_eV": 3.38, "neighbours_at_the_top_Å": "O 2.16, O 2.21, O 2.21, O 2.63, La 3.32", "next_site_eV": 2.39, "neighbours_there_Å": "O 2.00, O 2.04, O 2.19, Al 2.87, La 3.23", "guest_moves_Å": 3.4, "film's_largest_move_Å": 1.1, "lesser_sites_passed": 2}], "film's_bonds_changed_at_the_end": {"broken": {"Al–O": 2, "La–O": 12}, "made": {"Al–O": 3, "La–O": 11}}, "lasting_change_in_the_film_eV": -0.26}}, "cell 2": {"search": "8 paths that a learned potential proposed, 252 pulls and 8 bands met 132 sites and 44 converged saddles, in 12,513 force calls, of which the last 4,596 gained little or nothing.", "barrier_eV": {"r²SCAN": 2.88, "r²SCAN+rVV10": 2.88, "PBEsol": 2.3, "HSE06": 2.71, "DD-PBE0": 2.75}, "r²SCAN": {"lowest_site": {"film's_bonds_changed": {"broken": {"La–O": 9}, "made": {"La–O": 6}}, "neighbours_Å": "O 2.05, O 2.12, O 2.15, O 2.50, La 3.40", "guest's_Bader_charge_e": 1.35, "cell's_moment_μB": 0, "highest_filled_level": {"over_the_film's_valence_edge_eV": 0.27, "share_on_the_guest": 0.33}, "film's_strain_energy_eV": 4.43, "atoms_within_3.6_Å_of_the_guest_xyz": "O -0.24 0.71 -1.90; O 1.94 0.81 -0.27; O -0.15 1.65 1.37; O -2.33 0.90 0.08; O 1.72 -1.26 1.77; Al -1.82 1.24 1.71; Al 2.81 -0.46 0.61; O 0.15 -2.08 -2.48; Al -0.20 -0.50 -3.20; La 0.65 -3.29 0.55; O -2.24 -0.24 2.60; La -3.10 -1.51 0.32"}, "highest_top": {"distance_from_the_lowest_site_Å": 7.7, "film's_bonds_changed_since_then": {"broken": {"Al–O": 2, "La–O": 9}, "made": {"Al–O": 1, "La–O": 7}}, "neighbours_Å": "O 2.07, O 2.09, O 2.31, O 2.58, La 3.24", "guest's_Bader_charge_e": 1.35, "cell's_moment_μB": 0, "highest_filled_level": {"over_the_film's_valence_edge_eV": 0.1, "share_on_the_guest": 0.32}, "lowest_empty_level": {"over_the_film's_valence_edge_eV": 3.42, "share_on_the_guest": 0.37}, "film's_strain_energy_eV": 5.09, "atoms_within_3.6_Å_of_the_guest_xyz": "O -0.20 -1.22 1.65; O 1.85 -0.58 -0.78; O 1.63 1.04 1.26; O -2.54 -0.37 -0.25; Al 2.71 -0.46 0.71; Al 0.75 2.63 1.04; O -0.73 2.30 1.96; La -1.85 -0.20 -2.65; Al -2.57 -1.97 0.31; O 0.44 3.20 -0.60; O 0.15 1.12 -3.24; Al 1.01 -2.41 2.26; O -0.28 -1.97 -2.97"}, "hops": [{"top_eV": 2.56, "neighbours_at_the_top_Å": "O 1.94, O 2.23, O 2.44, La 2.99", "next_site_eV": 1.61, "neighbours_there_Å": "O 2.04, O 2.12, O 2.34, La 3.01", "guest_moves_Å": 4.6, "film's_largest_move_Å": 1.8, "lesser_sites_passed": 5}, {"top_eV": 2.03, "neighbours_at_the_top_Å": "O 2.21, O 2.28, O 2.41, O 2.58, O 2.59, La 3.24", "next_site_eV": 1.35, "neighbours_there_Å": "O 2.08, O 2.10, O 2.15, La 3.77", "guest_moves_Å": 2.6, "film's_largest_move_Å": 1.4, "lesser_sites_passed": 4}, {"top_eV": 2.76, "neighbours_at_the_top_Å": "O 2.06, O 2.07, O 2.19, La 3.19", "next_site_eV": 1.56, "neighbours_there_Å": "O 2.08, O 2.09, O 2.12, La 3.27", "guest_moves_Å": 2.7, "film's_largest_move_Å": 1.3, "lesser_sites_passed": 1}, {"top_eV": 2.51, "neighbours_at_the_top_Å": "O 2.07, O 2.08, O 2.17, La 3.28", "next_site_eV": 0.41, "neighbours_there_Å": "O 2.06, O 2.11, O 2.11, Al 3.14", "guest_moves_Å": 1.9, "film's_largest_move_Å": 1.7, "lesser_sites_passed": 4}, {"top_eV": 2.88, "neighbours_at_the_top_Å": "O 2.07, O 2.09, O 2.31, O 2.58, La 3.24", "next_site_eV": 1.85, "neighbours_there_Å": "O 2.10, O 2.10, O 2.14, O 2.61, La 3.67", "guest_moves_Å": 1.6, "film's_largest_move_Å": 2.3, "lesser_sites_passed": 1}, {"top_eV": 2.82, "neighbours_at_the_top_Å": "O 2.03, O 2.15, O 2.31, La 3.44", "next_site_eV": 0.33, "neighbours_there_Å": "O 2.04, O 2.06, O 2.12, Al 2.91", "guest_moves_Å": 3.5, "film's_largest_move_Å": 2.2, "lesser_sites_passed": 2}], "film's_bonds_changed_at_the_end": {"broken": {"Al–O": 1, "La–O": 8}, "made": {"Al–O": 2, "La–O": 12}}, "lasting_change_in_the_film_eV": 0.0}}}, "doubts": ["Some of these results are doubtful; see the notes after them."], "notes_on_the_results": {"doubts": ["In the single step over the highest top in cell 1, one of the film's atoms moves 2.3 Å, and the guest only 0.1 Å. That may be what frees the guest, or a lower chain may avoid it.", "In cell 2 the guest leaves the film damaged, so a lower way probably exists, which may be a collective one.", "In the single step over the highest top in cell 2, one of the film's atoms moves 2.0 Å, and the guest only 0.4 Å. That may be what frees the guest, or a lower chain may avoid it."]}, "run_times": ["further relaxations at one charge, in r²SCAN at the searches' cutoff, in our DFT code, 2 runs (106 atoms): 1,649 to 2,116 s each on 8 vCPUs (AMD EPYC).", "a stretch of the search for hops, in r²SCAN at the searches' cutoff, in our DFT code, 7 runs (106 atoms): 3 to 7,644 s each on 16 vCPUs (AMD EPYC, AMD EPYC 9755, Intel Xeon).", "searches for saddles and their ends with a learned potential, and not DFT, 6 runs (106 atoms): 427 to 615 s each on one shared H100.", "saddles from proposed paths, in r²SCAN at the searches' cutoff, in our DFT code, 2 runs (106 atoms): 10,863 to 13,525 s each on 8 vCPUs (Intel Xeon).", "relaxations of the film with the guest taken out, in r²SCAN at the searches' cutoff, in our DFT code, 3 runs (105 atoms): 497 to 618 s each on 4 vCPUs (AMD EPYC 9755, AMD EPYC 9845).", "single points in r²SCAN, with the search for lower states, in our DFT code, 9 runs (105 to 106 atoms): 61 to 571 s each on 8 vCPUs (AMD EPYC 9755).", "a stretch of the search for hops, in r²SCAN at the searches' cutoff, in our DFT code, 2 runs (106 atoms): 405 to 580 s each on one H100.", "saddles from proposed paths, in r²SCAN at the searches' cutoff, in our DFT code (106 atoms): 129 s on one H100.", "bands that could complete a lower chain, in r²SCAN at the searches' cutoff, in our DFT code (106 atoms): 52 s on one H100.", "single points in r²SCAN, then r²SCAN+rVV10, then PBEsol, with the search for lower states, in our DFT code, 6 runs (106 atoms): 81 to 162 s each on 8 vCPUs (AMD EPYC 9755).", "single points in HSE06, then DD-PBE0, with the search for lower states, in our DFT code, 6 runs (106 atoms): 15 to 34 s each on one H100."]}